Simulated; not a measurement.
{"formula": "Mg6Pt5Ga", "space_group": "Immm", "property": "orbital make-up of the electronic states", "method": {"name": "r²SCAN, with Löwdin's projections of the states", "program": "our DFT code", "known_error": "In our tests on 61 crystals, our DFT code and VASP agreed within 0.05 eV on a centre and 1 point on a share nine times in ten, but another choice of orbitals often changes a share by 10 to 60% of itself, and typically moves a centre by 0.1 eV, or by 0.3 for an early metal's d and 0.7 for a metal's p."}, "notes": ["Our DFT code projects the states on free atoms' orbitals, made orthogonal by Löwdin's method, and our own script averages over energy, so counts and shares are approximate.", "A shell's centre is the mean energy of the middle 80% of its filled states, over all its element's atoms, and its marks are the means around their 10% and 90% points. Its count includes its share of the bonds, so a formally empty shell has one too.", "Energies are from the Fermi level, and states are counted down to −12 eV, or −17 for Ga 4s and Ga 4p. A shell may have gaps between its marks, so its centre is a mean and needn't be a level. Weight in a distant band can pull a mark far out, and the centre too.", "Densities of states are of both spins, and are converged to about 5%, except beside narrow peaks and in dips. Those at the Fermi level are averaged over about 0.1 eV, so beside a steep edge they take in its tail.", "These states are calculated without spin–orbit coupling, which would split Pt 5d."], "caution": "Some of these results are doubtful; see the notes after them.", "values": {"filled_shells": {"Pt 5d": {"electrons_per_atom": 9.3, "centre_eV": -3.65, "lower_mark_eV": -5.2, "upper_mark_eV": -2.2}, "Ga 4s": {"electrons_per_atom": 1.5, "centre_eV": -7.14, "lower_mark_eV": -9.3, "upper_mark_eV": -2.3}, "Ga 4p": {"electrons_per_atom": 3.0, "centre_eV": -3.6, "lower_mark_eV": -6.6, "upper_mark_eV": -0.7}}, "states_at_the_fermi_level_per_eV_per_atom": 0.28, "mean_states_per_eV_per_atom_in_ranges_from_the_fermi_level": {"−1.5 to 0 eV": 0.26, "−0.3 to 0 eV": 0.23, "0 to 0.3 eV": 0.35, "0 to 1.5 eV": 0.33}, "shares_at_the_fermi_level_percent": {"Pt 5d": 31, "Ga 4p": 11, "Ga 4s": 2, "the rest": 56}, "states_at_the_fermi_level_per_eV_per_atom_of_its_element": {"Pt 5d": 0.21, "Ga 4s": 0.063, "Ga 4p": 0.35}}, "structure": {"cell": {"a": 4.16, "b": 7.63, "c": 11.97}, "sites": [["Mg", "4g", 0, 0.2202, 0], ["Mg", "8l", 0, 0.2684, 0.3291], ["Pt", "2b", 0, 0.5, 0.5], ["Pt", "4i", 0, 0, 0.1802], ["Pt", "4j", 0.5, 0, 0.3547], ["Ga", "2c", 0.5, 0.5, 0]], "relaxed_in": "r²SCAN", "starting_structure": "a calculated one from the Alexandria database"}, "ground_state": {"method": "r²SCAN", "program": "our DFT code", "energy_above_hull_meV_per_atom": 68, "magnetic_order": "none"}, "notes_on_the_results": {"notes": ["Within 1.5 eV of the Fermi level the density of states, per eV and atom and averaged over about 0.1 eV, is highest (0.37) at +0.20 eV. Within 1.5 eV of the Fermi level it is lowest (0.23) at −0.25 eV.", "The rest of the states lies in shells that aren't named, such as most elements' outer s, or in no orbital, as between the atoms. At the Fermi level it is so large that the named shells are a poor description. Most metals' empty p shells aren't projected on, so their neighbours' counts and shares take in part of that weight."]}, "run_times": {"this_property": ["Our DFT code, r²SCAN single point with density of states (12 atoms, 10×10×10 k-mesh, 18×18×18 k-mesh for the density of states): 66 s on 16 vCPUs (AMD EPYC)."]}}